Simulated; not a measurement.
{"material": "amorphous SiO₂/largely crystalline HfO₂ with an oxide layer of 75% In and 25% Sr", "family": "dipole layers between amorphous silica and largely crystalline hafnia", "design": {"dopant": "In", "codopant": "Sr", "share": 25}, "added_cations_1e14_per_cm2": {"In": 5.44, "Sr": 1.81}, "method": "Learned potentials made this structure. NEP89 quenched the two films, and PET-MAD relaxed them, and then, with every mass set to 25 u, melted the middle of the stack at 5000 K, held it at 3200 K for 4.5 ps, cooled it to 1400 K in 9 ps and then to 100 K, and relaxed it. r²SCAN at 500 eV (PAW, Γ point, dipole correction) then relaxed it for up to 12 steps, towards 0.12 eV/Å. Atoms tagged 0 stayed where the potentials put them, and those tagged 2 moved as one body. The undoped stacks' and crystalline oxides' values were calculated beforehand in the DFT code, with the same PAW files. A threshold shift is the vacuum step of a blank, which is the same stack with a layer of HfO₂, less this stack's.", "check_against_measurements": "This method missed its check: for six elements, differences between mean shifts were 0.32 V off, where 0.25 was allowed and predicting no change gives 0.44. That supports a large change's direction, and not its size. The other quantities are unchecked. No measured shift was compared for In. Measured with Sr alone, in other stacks: the most negative of five caps of unknown dose (Kirsch et al., Applied Physics Letters, 2008), whose shifts were 0.25 to 0.6 V in size (Sivasubramani et al., VLSI Symposium 2007).", "limits": "There is no silicon channel, gate metal or fixed charge, and the layer was put at the interface by hand. The potentials have no explicit long-range electrostatics. PET-MAD's energies favour large dipoles more than r²SCAN's do, so it probably exaggerates differences between layers. The slab's free faces can set its gap. The melt's height is fixed by an assumed volume for each oxide, which the added thickness mostly repeats.", "note": "This is one small glass. Its step scatters from glass to glass by 0.6 to 1.2 V, depending on the layer, so only the mean of many is a prediction. A state's shares are as the DFT code divides it among the atoms, and another division would give other shares.", "zero_of_the_shifts": "The blank only adds HfO₂ to HfO₂, which should shift nothing, yet its vacuum step lies 0.26 ± 0.05 V from that of the stack with no layer, for an unknown cause. So the zero of these shifts is unsure by about that much, and those from the blank were mostly more negative than the measured ones.", "threshold_shift_of_all_cells_V": {"mean": -0.549, "standard_error": 0.076, "cells": 127, "mean_from_the_stack_with_no_layer": -0.278}, "r2SCAN": {"vacuum_step_hafnia_less_silica_eV": -0.467, "slab_gap_eV": 2.763, "highest_filled_state_shares": {"Si": 0.0, "O": 0.95, "Hf": 0.05, "In": 0.0, "Sr": 0.0}, "lowest_empty_state_shares": {"Si": 0.05, "O": 0.57, "Hf": 0.03, "In": 0.33, "Sr": 0.01}, "threshold_shift_V": -0.906, "largest_force_left_eV_per_angstrom": 0.205, "dopants": {"In": {"effective_coordination_number": 4.56, "oxygen_bond_angstrom": 2.113, "share_of_its_oxygens_on_Si": 0.75, "share_of_its_oxygens_on_Hf": 0.25}, "Sr": {"effective_coordination_number": 6.38, "oxygen_bond_angstrom": 2.615, "share_of_its_oxygens_on_Si": 0.73, "share_of_its_oxygens_on_Hf": 0.27}}, "Si_O_Si_bridges": 38, "oxygens_on_one_Si": 20, "O_O_bonds": 0}, "structure_from_the_learned_potentials": {"cell_angstrom": [10.5, 10.5, 29.0], "elements": "Si Si Si O Si O Si O O O O Si Si Si Si O O Si O Si Si O O Si O Si O O Si O O Si O Si O Si Si O Si Si Si O O O O O O O O Si O O O O Si O O O O O O O O O O O O O O O O O O Hf Hf O O O O O O O O O Hf O O O O O O O O Hf O O O Hf O Hf O O Hf O Hf Hf Hf O O O Hf O O Hf Hf O O Hf O O Hf Hf O O O Hf Hf O O Hf Hf O Hf O O O O Hf Hf O O Hf O O O In Sr O O In O O Sr In O O O In O In O In O", "tags": "1011110001110111010111011010011010000100011100000101010010010000010101112111121121112221222121112212112211222222221122221121211112112121121212211111111111111111111", "positions_angstrom": [[2.817, 6.867, 11.444], [4.583, 10.281, 6.188], [5.56, 6.117, 11.048], [2.755, 3.639, 10.223], [6.529, 8.792, 15.181], [8.166, 4.019, 10.218], [7.96, 3.932, 8.574], [3.571, 0.845, 5.43], [2.392, 4.998, 7.692], [6.392, 1.851, 16.59], [5.916, 6.972, 9.728], [0.581, 8.74, 11.816], [2.43, 1.911, 5.947], [3.776, 1.009, 11.553], [4.336, 3.366, 10.27], [3.159, 0.762, 10.045], [4.439, 0.126, 7.791], [5.882, 2.979, 15.497], [9.932, 1.533, 7.446], [8.363, 5.249, 11.302], [9.515, 0.947, 11.36], [5.165, 4.695, 10.438], [4.771, 2.489, 8.969], [1.807, 10.059, 16.181], [6.905, 5.806, 11.943], [3.667, 1.329, 8.593], [3.006, 6.63, 9.849], [2.744, 3.464, 5.519], [8.448, 7.494, 6.745], [8.26, 0.936, 12.375], [2.526, 1.456, 12.508], [3.612, 7.319, 6.475], [6.851, 2.86, 14.179], [7.721, 10.218, 6.007], [0.664, 5.128, 5.826], [2.115, 6.365, 8.524], [6.062, 6.389, 8.214], [4.71, 2.411, 11.554], [2.249, 4.91, 6.067], [8.604, 1.15, 8.3], [9.87, 1.815, 5.843], [1.844, 5.738, 12.118], [10.468, 8.394, 10.369], [8.83, 6.462, 10.338], [9.361, 3.34, 5.505], [0.924, 1.578, 5.378], [7.606, 2.42, 8.115], [9.434, 7.773, 8.023], [8.337, 8.736, 5.704], [9.928, 7.204, 9.435], [4.711, 6.505, 7.353], [4.393, 2.632, 15.059], [7.852, 10.403, 7.619], [10.247, 2.356, 11.599], [9.651, 4.77, 6.249], [9.295, 4.494, 7.821], [0.624, 6.192, 9.1], [6.132, 10.405, 5.661], [3.072, 6.178, 5.419], [9.227, 4.968, 12.639], [4.128, 8.732, 5.889], [7.008, 7.414, 7.439], [8.808, 6.131, 5.914], [6.715, 4.896, 8.203], [2.352, 7.602, 7.485], [1.368, 1.002, 15.573], [8.712, 0.802, 5.263], [7.101, 7.856, 19.459], [2.51, 1.845, 7.574], [9.044, 0.763, 9.816], [4.376, 6.745, 11.971], [0.559, 8.982, 16.074], [8.598, 1.674, 23.663], [3.205, 6.993, 19.503], [8.108, 0.618, 17.06], [4.742, 6.919, 17.956], [2.086, 7.326, 17.718], [8.568, 3.425, 21.709], [0.043, 7.957, 13.17], [2.002, 5.35, 19.308], [0.913, 8.66, 23.737], [4.492, 8.718, 20.037], [4.204, 3.414, 18.067], [7.897, 8.138, 14.529], [4.722, 5.162, 22.193], [8.602, 8.666, 23.673], [8.565, 10.413, 21.717], [0.053, 10.281, 11.996], [5.842, 3.416, 21.897], [3.352, 1.667, 23.675], [8.571, 6.924, 21.708], [6.887, 0.303, 18.768], [0.598, 6.919, 21.908], [2.883, 3.584, 19.58], [4.392, 1.621, 20.139], [9.684, 5.052, 20.095], [3.354, 8.657, 23.663], [7.312, 6.915, 23.29], [1.969, 8.705, 19.797], [9.978, 5.17, 22.195], [4.373, 10.453, 18.108], [8.955, 2.446, 17.673], [7.306, 3.42, 23.29], [3.319, 6.896, 21.715], [8.744, 6.824, 19.588], [3.051, 10.442, 19.639], [9.978, 8.665, 22.206], [3.312, 10.419, 21.719], [3.313, 3.407, 21.71], [3.352, 5.153, 23.669], [9.979, 1.668, 22.202], [0.911, 1.668, 23.732], [0.909, 5.168, 23.727], [7.31, 10.417, 23.297], [5.919, 8.992, 18.53], [10.029, 6.891, 17.939], [0.59, 3.418, 21.911], [2.063, 10.414, 23.307], [6.163, 8.663, 23.721], [0.591, 10.415, 21.924], [8.528, 3.481, 19.52], [5.71, 4.966, 18.267], [6.157, 5.166, 23.719], [6.564, 3.194, 19.214], [8.599, 5.174, 23.66], [0.901, 5.543, 17.141], [5.424, 1.701, 18.444], [6.089, 10.166, 14.55], [5.518, 7.512, 15.217], [2.062, 6.91, 23.3], [0.465, 8.682, 18.367], [1.095, 3.543, 17.724], [4.721, 1.667, 22.199], [9.859, 8.475, 20.014], [6.159, 1.673, 23.722], [1.955, 1.74, 19.59], [4.509, 5.196, 19.99], [4.73, 8.661, 22.197], [0.358, 1.695, 18.283], [5.837, 10.417, 21.913], [7.636, 5.322, 18.582], [2.062, 3.414, 23.298], [5.844, 6.912, 21.899], [1.75, 10.402, 17.835], [9.742, 10.404, 17.973], [6.332, 0.995, 13.055], [7.478, 5.763, 14.548], [2.178, 5.95, 15.528], [2.174, 8.349, 11.756], [2.573, 2.205, 14.475], [4.836, 10.461, 12.086], [6.97, 9.199, 16.743], [9.383, 2.663, 14.045], [3.594, 7.407, 16.038], [1.215, 3.607, 13.781], [6.047, 4.446, 16.236], [3.139, 9.388, 15.647], [1.504, 3.358, 11.729], [9.868, 1.997, 19.995], [9.629, 9.229, 14.565], [10.052, 5.343, 15.569], [0.708, 5.76, 13.888], [8.907, 0.513, 15.239]]}, "structure_after_r2SCAN": {"cell_angstrom": [10.5, 10.5, 29.0], "elements": "Si Si Si O Si O Si O O O O Si Si Si Si O O Si O Si Si O O Si O Si O O Si O O Si O Si O Si Si O Si Si Si O O O O O O O O Si O O O O Si O O O O O O O O O O O O O O O O O O Hf Hf O O O O O O O O O Hf O O O O O O O O Hf O O O Hf O Hf O O Hf O Hf Hf Hf O O O Hf O O Hf Hf O O Hf O O Hf Hf O O O Hf Hf O O Hf Hf O Hf O O O O Hf Hf O O Hf O O O In Sr O O In O O Sr In O O O In O In O In O", "tags": "1011110001110111010111011010011010000100011100000101010010010000010101112111121121112221222121112212112211222222221122221121211112112121121212211111111111111111111", "positions_angstrom": [[2.78, 6.884, 11.421], [4.583, 10.281, 6.188], [5.51, 6.109, 11.047], [2.703, 3.585, 10.196], [6.247, 8.879, 14.987], [8.159, 4.037, 10.206], [7.96, 3.932, 8.574], [3.571, 0.845, 5.43], [2.392, 4.998, 7.692], [5.992, 2.052, 16.348], [5.884, 6.952, 9.725], [0.529, 8.701, 11.774], [2.43, 1.911, 5.947], [3.679, 0.952, 11.548], [4.285, 3.339, 10.277], [3.15, 0.709, 10.008], [4.439, 0.126, 7.791], [5.655, 3.152, 15.187], [9.932, 1.533, 7.446], [8.33, 5.29, 11.259], [9.375, 0.906, 11.387], [5.111, 4.666, 10.484], [4.771, 2.489, 8.969], [1.31, 10.168, 15.851], [6.878, 5.818, 11.907], [3.667, 1.329, 8.593], [3.01, 6.676, 9.827], [2.744, 3.464, 5.519], [8.448, 7.494, 6.745], [8.058, 0.698, 12.28], [2.375, 1.429, 12.396], [3.612, 7.319, 6.475], [6.828, 3.062, 14.047], [7.721, 10.218, 6.007], [0.664, 5.128, 5.826], [2.115, 6.365, 8.524], [6.062, 6.389, 8.214], [4.654, 2.34, 11.528], [2.249, 4.91, 6.067], [8.604, 1.15, 8.3], [9.87, 1.815, 5.843], [1.769, 5.76, 11.995], [10.525, 8.436, 10.272], [8.811, 6.51, 10.312], [9.361, 3.34, 5.505], [0.924, 1.578, 5.378], [7.606, 2.42, 8.115], [9.434, 7.773, 8.023], [8.337, 8.736, 5.704], [9.943, 7.209, 9.419], [4.711, 6.505, 7.353], [4.35, 2.625, 14.414], [7.852, 10.403, 7.619], [10.08, 2.306, 11.711], [9.651, 4.77, 6.249], [9.295, 4.494, 7.821], [0.622, 6.174, 9.095], [6.132, 10.405, 5.661], [3.072, 6.178, 5.419], [9.221, 4.999, 12.557], [4.128, 8.732, 5.889], [7.008, 7.414, 7.439], [8.808, 6.131, 5.914], [6.715, 4.896, 8.203], [2.352, 7.602, 7.485], [0.952, 1.163, 15.289], [8.712, 0.802, 5.263], [6.511, 7.876, 19.223], [2.51, 1.845, 7.574], [9.055, 0.765, 9.802], [4.333, 6.751, 11.961], [0.075, 9.108, 15.704], [8.002, 1.759, 23.295], [2.69, 7.103, 19.17], [7.598, 0.65, 16.645], [4.26, 7.027, 17.618], [1.614, 7.478, 17.396], [7.972, 3.51, 21.341], [-0.153, 7.871, 13.009], [1.485, 5.458, 18.929], [0.318, 8.745, 23.369], [3.948, 8.811, 19.676], [3.698, 3.475, 17.66], [7.549, 8.252, 14.2], [4.127, 5.247, 21.825], [8.006, 8.751, 23.305], [7.97, 10.498, 21.349], [-0.095, 10.213, 12.053], [5.247, 3.5, 21.529], [2.757, 1.752, 23.307], [7.975, 7.009, 21.339], [6.398, 0.388, 18.409], [0.002, 7.004, 21.54], [2.325, 3.617, 19.165], [3.827, 1.744, 19.758], [9.137, 5.137, 19.718], [2.758, 8.742, 23.295], [6.716, 7.0, 22.921], [1.413, 8.801, 19.474], [9.382, 5.255, 21.826], [3.897, 10.536, 17.758], [8.505, 2.534, 17.279], [6.711, 3.505, 22.921], [2.723, 6.981, 21.347], [8.2, 6.904, 19.222], [2.526, 10.511, 19.277], [9.382, 8.75, 21.838], [2.717, 10.504, 21.35], [2.718, 3.492, 21.341], [2.756, 5.238, 23.301], [9.383, 1.753, 21.833], [0.316, 1.753, 23.363], [0.313, 5.253, 23.359], [6.714, 10.502, 22.929], [5.456, 9.07, 18.238], [9.551, 6.957, 17.581], [-0.005, 3.503, 21.543], [1.467, 10.498, 22.938], [5.567, 8.748, 23.353], [-0.004, 10.5, 21.555], [8.001, 3.568, 19.145], [5.178, 5.062, 17.932], [5.562, 5.251, 23.35], [6.036, 3.316, 18.9], [8.003, 5.259, 23.292], [0.52, 5.634, 16.929], [4.943, 1.781, 18.123], [6.064, 10.458, 14.7], [5.098, 7.758, 14.911], [1.466, 6.995, 22.932], [-0.07, 8.77, 18.02], [0.718, 3.575, 17.496], [4.126, 1.752, 21.831], [9.292, 8.549, 19.636], [5.564, 1.758, 23.354], [1.395, 1.774, 19.298], [3.953, 5.278, 19.616], [4.134, 8.746, 21.828], [-0.177, 1.734, 17.985], [5.242, 10.502, 21.544], [7.116, 5.421, 18.163], [1.466, 3.499, 22.93], [5.248, 6.997, 21.53], [1.251, 10.474, 17.499], [9.223, 10.477, 17.659], [6.175, 1.155, 13.018], [7.378, 5.844, 14.521], [1.852, 6.028, 15.338], [2.132, 8.362, 11.785], [2.427, 2.205, 14.361], [4.708, 10.434, 12.182], [6.729, 9.052, 16.582], [9.385, 2.827, 14.225], [3.185, 7.584, 15.748], [1.161, 3.679, 13.659], [5.584, 4.619, 15.888], [2.663, 9.547, 15.296], [1.359, 3.325, 11.635], [9.291, 2.07, 19.65], [9.247, 9.421, 14.067], [9.75, 5.245, 15.346], [0.509, 5.789, 13.694], [8.662, 0.648, 14.992]]}, "run_times": ["melt and quench of 2 cells with the learned potential PET-MAD, 64 runs (163 atoms): 2,027 to 4,912 s each on 4 vCPUs (AMD EPYC, Intel Xeon).", "r²SCAN relaxation, 127 runs (163 atoms): 136 to 1,043 s each on 16 vCPUs (AMD EPYC, Intel Xeon).", "HSE06 single point, 4 runs (163 atoms): 420 to 833 s each on 16 vCPUs (AMD EPYC, Intel Xeon)."]}